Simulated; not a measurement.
{"formula": "Ni2AuSi4", "space_group": "R-3m", "property": "orbital make-up of the electronic states", "method": {"name": "r²SCAN, with Löwdin's projections of the states", "program": "our DFT code", "known_error": "In our tests on 61 crystals, our DFT code and VASP agreed within 0.05 eV on a centre and 1 point on a share nine times in ten, but another choice of orbitals often changes a share by 10 to 60% of itself, and typically moves a centre by 0.1 eV, or by 0.3 for an early metal's d and 0.7 for a metal's p."}, "notes": ["Our DFT code projects the states on free atoms' orbitals, made orthogonal by Löwdin's method, and our own script averages over energy, so counts and shares are approximate.", "A shell's centre is the mean energy of the middle 80% of its filled states, over all its element's atoms, and its marks are the means around their 10% and 90% points. Its count includes its share of the bonds, so a formally empty shell has one too.", "Energies are from the Fermi level, and states are counted down to −12 eV, or −17 for Si 3p. A shell may have gaps between its marks, so its centre is a mean and needn't be a level. Weight in a distant band can pull a mark far out, and the centre too.", "Densities of states are of both spins, and are converged to about 5%, except beside narrow peaks and in dips. Those at the Fermi level are averaged over about 0.1 eV, so beside a steep edge they take in its tail.", "The rest of the states lies in shells that aren't named, such as most elements' outer s, or in no orbital, as between the atoms. Most metals' empty p shells aren't projected on, so their neighbours' counts and shares take in part of that weight.", "These states are calculated without spin–orbit coupling, which would split Au 5d."], "values": {"filled_shells": {"Ni 3d": {"electrons_per_atom": 8.9, "centre_eV": -3.53, "lower_mark_eV": -5.6, "upper_mark_eV": -2.0}, "Au 5d": {"electrons_per_atom": 9.5, "centre_eV": -5.44, "lower_mark_eV": -6.9, "upper_mark_eV": -3.4}, "Si 3p": {"electrons_per_atom": 2.9, "centre_eV": -4.78, "lower_mark_eV": -9.5, "upper_mark_eV": -1.2}}, "states_at_the_fermi_level_per_eV_per_atom": 0.2, "mean_states_per_eV_per_atom_in_ranges_from_the_fermi_level": {"−1.5 to 0 eV": 0.28, "−0.3 to 0 eV": 0.2, "0 to 0.3 eV": 0.2, "0 to 1.5 eV": 0.27}, "shares_at_the_fermi_level_percent": {"Si 3p": 51, "Ni 3d": 24, "Au 5d": 6, "the rest": 19}, "states_at_the_fermi_level_per_eV_per_atom_of_its_element": {"Ni 3d": 0.16, "Au 5d": 0.089, "Si 3p": 0.17}}, "structure": {"cell": {"a": 3.737, "c": 24.297}, "sites": [["Ni", "6c", 0, 0, 0.1043], ["Au", "3a", 0, 0, 0], ["Si", "6c", 0, 0, 0.1983], ["Si", "6c", 0, 0, 0.4004]], "relaxed_in": "r²SCAN", "starting_structure": "a calculated one from the Alexandria database"}, "ground_state": {"method": "r²SCAN", "program": "our DFT code", "energy_above_hull_meV_per_atom": 2, "magnetic_order": "none"}, "notes_on_the_results": {"notes": ["Within 1.5 eV of the Fermi level the density of states, per eV and atom and averaged over about 0.1 eV, is highest (0.46) at −1.30 eV. Within 1.5 eV of the Fermi level it is lowest (0.19) at +0.35 eV."]}, "run_times": {"this_property": ["Our DFT code, r²SCAN single point with density of states (7 atoms, 11×11×11 k-mesh, 20×20×20 k-mesh for the density of states): 16 s on 16 vCPUs (AMD EPYC)."]}}